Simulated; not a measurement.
{"formula": "PbTiO3", "space_group": "C2/c", "property": "point defect", "of": {"defect": "interstitial H"}, "method": {"name": "HSE06 supercell at one k-point, with the atoms held where r²SCAN left them after a search in PBEsol, and corrected for its size", "program": "VASP 6.6.1, with our DFT code for the band gap and the permittivities, and pydefect 0.10.1 for the correction", "known_error": "Hydrogen's levels were 0.09 eV from measured ones on average in eight semiconductors, though in wide gaps it came out deep where a shallow state is also seen."}, "notes": ["Charges from +1 to −1 were calculated, in a supercell of 60 atoms whose images lie 9.5 Å apart. There, at one mean-value k-point, away from Γ, VASP relaxed twelve defect structures with PBEsol, and then, with r²SCAN, the best at each charge that the defect held. A relaxation stops, often at its first step in the second functional, once it is predicted to gain under 4 meV more in the first or 8 meV in the second, and that gain is counted. One that runs out of steps may have up to 50 meV left. The size correction (after Kumagai and Oba) uses a static permittivity of 22 to 56 by axis.", "Only its likeliest places were calculated, so a lower one may have been missed. Only the nearest neighbours are listed, so longer bonds may be left out.", "In such a compound of Pb and Ti, HSE06's gap may be too wide as well as too narrow, and the levels' depths err with it.", "The remaining notes are on the crystal's structure and ground state.", "In a wide-gap oxide of Ti, V, Nb, Ta, Mo or W, the gap in r²SCAN is typically 0 to 15% below the measured edge of absorption, by our tests."], "caution": "The crystal's structure or ground state is in some doubt; see the notes after the results.", "values": {"host_band_gap_eV": 3.85, "stable_charges": [1, -1], "transition_levels": [{"charges": "+1/-1", "above_valence_band_eV": 3.13, "below_conduction_band_eV": 0.72}]}, "structure": {"cell": {"a": 10.282, "b": 11.968, "c": 5.163, "beta": 88.39}, "sites": [["Pb", "8f", 0.1973, 0.1523, 0.2499], ["Ti", "4e", 0, 0.4304, 0.25], ["Ti", "4e", 0, 0.6977, 0.25], ["O", "8f", 0.0962, 0.4388, 0.9158], ["O", "8f", 0.102, 0.323, 0.4198], ["O", "8f", 0.1381, 0.2159, 0.8516]], "relaxed_in": "r²SCAN", "starting_structure": "a calculated one from the Alexandria database"}, "ground_state": {"method": "r²SCAN", "program": "our DFT code", "energy_above_hull_meV_per_atom": 44, "magnetic_order": "none"}, "notes_on_the_results": {"notes": ["VASP then ran HSE06 on four of the defect's structures and on the perfect cell, with the atoms held. Those are the states that were stable in r²SCAN or might become so, and the hybrid hasn't tested any other charge. The valence-band top is the perfect cell's highest level, moved by r²SCAN's step from its k-point to the true top, and the gap of 3.9 eV is HSE06's by our DFT code. These values leave out spin–orbit coupling, which narrows the ground state's gap by 0.09 eV.", "As the Fermi level rises through the gap, the defect's charge goes from +1 to −1. (+1/−1) lies 3.13 eV above the valence-band top and 0.72 eV below the conduction-band bottom. It takes more than one electron at once (negative U), and there the charge 0 lies 0.13 eV higher.", "Counting from the valence-band top, the study from r²SCAN's energies, in the same gap, has (+1/−1) at 3.02 eV.", "At a charge of +1, it has 1 O at 0.97 Å. At a charge of −1, it has 2 Pb at 2.13 Å.", "The remaining notes are on the crystal's structure and ground state.", "The crystal's relaxation moved far from the starting structure.", "The crystal lies 44 meV per atom above another structure of this formula, a measured one (COD 2107521) in space group P4mm."]}, "run_times": {"this_property": ["Our DFT code, r²SCAN single point (20 atoms, 30 k-points): 6 s on 4 vCPUs (AMD EPYC).", "Our DFT code, HSE06 single point with band energies (20 atoms, 16 k-points, bands at 3 k-points): 80 s on 16 vCPUs (Intel Xeon).", "Our DFT code, r²SCAN single point with band energies (20 atoms, 54 k-points, bands at 4 k-points): 16 s on 4 vCPUs (Intel Xeon).", "Our DFT code, r²SCAN DFPT Γ-point phonons, permittivity and Born charges with their ground state (20 atoms, 30 k-points, further k-points of its own for the field's response): 29 s on 16 vCPUs (AMD EPYC).", "pydefect, finite-size charge corrections, 18 runs: 2 to 4 s each on 4 vCPUs, summing to 40 s.", "Its runs, timed or not, include those on the perfect crystal, and the semilocal search for the defect's structures."]}}